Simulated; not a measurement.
{"formula": "Sc5TiAg4", "space_group": "P4/mmm", "property": "relaxed structure and formation energy", "method": {"name": "r²SCAN", "program": "dft", "known_error": "On alloys and other crystals with few anions or none in our tests, it missed measured formation enthalpies by 0.05 eV per atom and volumes by 1.5% on average. Its competing phases and elements may have used any of our builds. Put on one zero, their energies agreed within 0.13 meV per atom in nine of ten, but about one magnetic run in fifty ended in another state."}, "notes": ["A learned potential took the relaxation's first steps, and DFT finished it. No distortion of lower symmetry was looked for, except any that an order of spins or orbitals brings, so the crystal may be unstable against one.", "The hull is built from a list of measured and predicted phases of these elements, in the same method. Most of those were relaxed by a learned potential and then loosely by DFT, which in a few left the potential's cell as it was.", "In our tests the cohesive energies of 22 transition metals missed by 0.4 eV per atom on average, and a compound carries its elements' errors in proportion.", "The states at the Fermi level are averaged over about 0.1 eV.", "A label such as Sc1 counts that element's sites, in the structure's order.", "The formation energy is relative to hcp Sc (ferromagnetic in r²SCAN, unlike the real metal; the moments lower that metal by about 40 meV per Sc atom), ω-Ti (lower in r²SCAN than its usual form) and fcc Ag.", "Our list of phases has no other structure of this formula, so none was compared.", "r²SCAN can give a metal moments that are too large, or that the real one lacks, and can choose the wrong order."], "values": {"formation_energy_eV_per_atom": -0.186, "energy_above_hull_meV_per_atom": 32, "cohesive_energy_eV_per_atom": 3.82, "band_gap_eV": 0.0, "states_at_fermi_level_per_eV_per_atom": 0.73, "unenhanced_sommerfeld_coefficient_mJ_per_K2_per_mol_of_atoms": 1.72, "density_g_per_cm3": 5.79, "volume_Å3_per_atom": 20.2, "magnetic_order": "antiferromagnetic", "kind_of_order_is_decided_in_this_method": true, "net_moment_μB_per_formula_unit": 0.0, "dimensions_of_bonding": 3, "is_polar": false, "nearest_neighbours_Å": {"Sc–Ag": 2.94, "Sc–Ti": 3.05}, "neighbours": {"Sc1": "8 Ag at 2.94 Å and 6 Sc (4 at 3.36 and 2 at 3.50 Å)", "Sc2": "8 Ag (4 at 2.95 and 4 at 2.97 Å) and 6 Sc (4 at 3.36, 1 at 3.50 and 1 at 3.56 Å)", "Sc3": "4 Ag at 2.97 Å, 4 Ti at 3.05 Å and 5 Sc (4 at 3.36 and 1 at 3.56 Å)", "Ti": "8 Sc at 3.05 Å and 4 Ti at 3.36 Å", "Ag1": "8 Sc (4 at 2.94 and 4 at 2.95 Å) and 4 Ag at 3.36 Å", "Ag2": "8 Sc at 2.97 Å and 4 Ag at 3.36 Å"}, "shortest_distances_of_other_pairs_Å": {"Ti–Ag": 3.69}, "lowest_mixture_of_other_formulas": [{"formula": "ScAg", "space_group": "Pm-3m", "share_of_atoms": 0.6, "formation_energy_eV_per_atom": -0.266, "structure_is_from": "the Materials Project"}, {"formula": "Sc2Ag", "space_group": "Fd-3m", "share_of_atoms": 0.3, "formation_energy_eV_per_atom": -0.195, "structure_is_from": "Alexandria"}, {"formula": "Ti", "share_of_atoms": 0.1}], "energy_above_that_mixture_meV_per_atom": 32}, "structure": {"cell": {"a": 3.356, "c": 17.932}, "sites": [["Sc", "1a", 0, 0, 0], ["Sc", "2g", 0, 0, 0.1952], ["Sc", "2g", 0, 0, 0.3935], ["Ti", "1d", 0.5, 0.5, 0.5], ["Ag", "2h", 0.5, 0.5, 0.0971], ["Ag", "2h", 0.5, 0.5, 0.2944]], "relaxed_in": "r²SCAN", "before_relaxation": {"source": "a calculated one from the Alexandria database", "space_group": "P4/mmm", "cell": {"a": 3.351, "c": 18.095}, "sites": [["Sc", "1a", 0, 0, 0], ["Sc", "2g", 0, 0, 0.1959], ["Sc", "2g", 0, 0, 0.3949], ["Ti", "1d", 0.5, 0.5, 0.5], ["Ag", "2h", 0.5, 0.5, 0.0974], ["Ag", "2h", 0.5, 0.5, 0.295]]}}, "run_times": {"relaxation_and_ground_state": ["The learned potential PET-MAD, first guess at the structure, which DFT may not use (10 atoms): 11 s on 4 vCPUs (Intel Xeon).", "r²SCAN single point, 14 runs: from 12 s (10 atoms, 162 k-points, light settings) to 55 s (20 atoms, 81 k-points, spin-polarised, light settings) on 4 vCPUs (AMD EPYC), summing to 5.6 min.", "r²SCAN single point, 4 runs (20 atoms, spin-polarised): from 14 s (98 k-points, light settings) to 37 s (256 k-points) on 16 vCPUs (AMD EPYC), summing to 92 s.", "r²SCAN relaxation, 3 runs: from 10 s (10 atoms, 256 k-points, 4 steps) to 32 s (20 atoms, 121 k-points, spin-polarised, 5 steps) on 16 vCPUs (AMD EPYC), summing to 53 s.", "r²SCAN single point with band energies (20 atoms, 256 k-points, bands at 76 k-points, spin-polarised): 51 s on 16 vCPUs (AMD EPYC).", "Together these used 75 vCPU-minutes."]}}